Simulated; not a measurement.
{"material": "amorphous SiO₂/largely crystalline HfO₂ with an oxide layer of 50% Dy and 50% Li", "family": "dipole layers between amorphous silica and largely crystalline hafnia", "design": {"dopant": "Li", "codopant": "Dy", "share": 50}, "added_cations_1e14_per_cm2": {"Dy": 3.63, "Li": 3.63}, "method": "Learned potentials made this structure. NEP89 quenched the two films, and PET-MAD relaxed them, and then, with every mass set to 25 u, melted the middle of the stack at 5000 K, held it at 3200 K for 4.5 ps, cooled it to 1400 K in 9 ps and then to 100 K, and relaxed it. r²SCAN in our DFT code at 500 eV (PAW, Γ point, dipole correction) then relaxed it for up to 12 steps, towards 0.12 eV/Å. Atoms tagged 0 stayed where the potentials put them, and those tagged 2 moved as one body. The undoped stacks' and crystalline oxides' values were calculated beforehand in our DFT code, with the same PAW files. A threshold shift is the vacuum step of a blank, which is the same stack with a layer of HfO₂, less this stack's. The learned potential is poor for open 4f shells, so it melted Y in place of Dy, and only the DFT relaxation tells the two apart. There Dy is trivalent, with its 4f electrons held in the core, so their levels are left out of the gap.", "check_against_measurements": "This method missed its check: for six elements, differences between mean shifts were 0.32 V off, where 0.25 was allowed and predicting no change gives 0.44. That supports a large change's direction, and not its size. The other quantities are unchecked. Measured with Dy alone, in other stacks: about −0.25 V from a 1 nm cap, of which an unknown share reached the interface (Van Elshocht et al., Journal of Vacuum Science and Technology B 27, 209, 2009). No measured shift was compared for Li.", "limits": "There is no silicon channel, gate metal or fixed charge, and the layer was put at the interface by hand. The potentials have no explicit long-range electrostatics. PET-MAD's energies favour large dipoles more than r²SCAN's do, so it probably exaggerates differences between layers. The slab's free faces can set its gap. The melt's height is fixed by an assumed volume for each oxide, which the added thickness mostly repeats.", "note": "This is one small glass. Its step scatters from glass to glass by 0.6 to 1.2 V, depending on the layer, so only the mean of many is a prediction. A state's shares are as our DFT code divides it among the atoms, and another division would give other shares.", "caution": "Some of these results are doubtful; see the notes after them.", "zero_of_the_shifts": "The blank only adds HfO₂ to HfO₂, which should shift nothing, yet its vacuum step lies 0.26 ± 0.05 V from that of the stack with no layer, for an unknown cause. So the zero of these shifts is unsure by about that much, and those from the blank were mostly more negative than the measured ones.", "threshold_shift_of_all_cells_V": {"mean": -0.614, "standard_error": 0.071, "cells": 128, "mean_from_the_stack_with_no_layer": -0.349}, "r2SCAN": {"vacuum_step_hafnia_less_silica_eV": 0.15, "slab_gap_eV": 3.948, "highest_filled_state_shares": {"Si": 0.0, "O": 0.95, "Hf": 0.05, "Li": 0.0, "Dy": 0.0}, "lowest_empty_state_shares": {"Si": 0.16, "O": 0.67, "Hf": 0.01, "Li": 0.07, "Dy": 0.09}, "threshold_shift_V": -1.844, "largest_force_left_eV_per_angstrom": 0.676, "dopants": {"Dy": {"effective_coordination_number": 5.53, "oxygen_bond_angstrom": 2.27, "share_of_its_oxygens_on_Si": 0.53, "share_of_its_oxygens_on_Hf": 0.59}, "Li": {"effective_coordination_number": 2.8, "oxygen_bond_angstrom": 1.936, "share_of_its_oxygens_on_Si": 0.83, "share_of_its_oxygens_on_Hf": 0.33}}, "Si_O_Si_bridges": 40, "oxygens_on_one_Si": 16, "O_O_bonds": 0}, "structure_from_the_learned_potentials": {"cell_angstrom": [10.5, 10.5, 28.0], "elements": "Si O O O O O Si O O O O O Si Si O Si O O O Si O O O Si O Si Si Si O O Si Si O Si Si Si O O O Si Si O Si O O Si O O O O O Si O Si O O O O Si O Si O Si O O O O O O O O O O O O O O O Hf Hf O O O O O Hf Hf Hf Hf O O O O O O O Hf O Hf Hf O Hf O Hf Hf O O O O O Hf O O O O O O Hf O O O Hf O O Hf Hf O Hf O O Hf O Hf Hf O Hf O O O O O O Hf Hf Li O Li O Dy Li Dy O Dy O O O O Dy Li O", "tags": "1101111100111111100001001000011101100010000010000010101010100010111001111112221212212121112122112122222122211121121221121211111222122122111222111111111111111111", "positions_angstrom": [[0.177, 0.961, 11.581], [9.819, 4.54, 13.703], [5.498, 1.942, 7.68], [7.808, 7.781, 10.92], [10.047, 9.962, 11.51], [2.944, 8.0, 10.147], [2.372, 6.728, 9.362], [8.844, 2.214, 14.727], [8.62, 5.064, 6.58], [3.021, 6.167, 7.886], [4.418, 0.925, 12.197], [5.78, 6.284, 13.854], [6.48, 8.775, 10.872], [5.788, 5.076, 12.761], [2.106, 4.511, 12.935], [9.764, 6.079, 13.135], [5.308, 8.281, 11.791], [2.45, 4.68, 5.677], [6.457, 4.384, 7.909], [3.416, 8.642, 6.141], [3.221, 0.674, 7.32], [8.109, 5.758, 9.21], [1.993, 8.897, 6.937], [6.089, 3.212, 6.858], [9.411, 5.817, 11.523], [8.752, 9.887, 7.202], [2.376, 6.126, 6.371], [6.188, 8.374, 7.692], [5.011, 3.895, 5.854], [3.911, 1.137, 9.66], [2.957, 4.614, 11.581], [4.333, 1.986, 11.018], [9.232, 0.253, 5.903], [8.053, 6.173, 10.794], [10.001, 2.941, 13.855], [0.744, 7.982, 7.464], [3.233, 3.182, 7.673], [9.786, 8.64, 7.375], [0.881, 7.359, 8.957], [7.53, 5.58, 7.696], [8.826, 3.444, 6.481], [0.48, 1.343, 7.52], [0.002, 1.269, 5.96], [3.533, 9.895, 5.111], [2.245, 5.483, 10.401], [3.462, 3.5, 6.073], [7.404, 2.807, 6.01], [4.726, 8.61, 7.074], [8.807, 0.345, 8.521], [3.287, 2.171, 5.166], [2.183, 5.035, 15.53], [3.953, 1.818, 8.222], [3.179, 3.117, 11.015], [2.821, 0.724, 5.714], [4.395, 5.238, 11.933], [9.991, 2.781, 5.554], [6.856, 5.286, 11.471], [9.069, 2.975, 8.023], [2.2, 3.87, 14.447], [6.768, 6.92, 7.274], [9.789, 1.638, 8.58], [0.836, 6.633, 6.533], [8.595, 2.072, 16.379], [7.237, 9.408, 7.028], [7.068, 10.236, 11.148], [10.422, 1.657, 10.056], [9.858, 2.09, 12.459], [3.229, 7.18, 5.46], [1.272, 0.677, 5.2], [0.472, 7.123, 13.05], [3.471, 2.878, 14.681], [5.978, 8.664, 9.274], [0.704, 8.667, 17.799], [8.964, 5.474, 19.278], [1.6, 0.509, 18.481], [10.125, 5.54, 22.84], [2.068, 5.546, 22.879], [7.636, 3.798, 21.071], [2.725, 1.887, 17.512], [0.92, 0.29, 22.46], [9.258, 0.689, 16.922], [10.162, 3.789, 20.883], [2.069, 9.039, 22.88], [0.762, 5.828, 18.251], [4.869, 5.552, 22.821], [10.127, 0.176, 18.678], [3.5, 9.044, 21.345], [10.122, 3.898, 18.697], [2.516, 5.36, 17.503], [3.7, 9.162, 19.034], [4.871, 2.051, 22.823], [1.638, 0.618, 12.175], [10.162, 7.292, 20.883], [4.91, 7.296, 20.863], [1.503, 3.436, 17.897], [9.437, 2.023, 19.272], [8.753, 5.547, 21.367], [3.358, 7.273, 17.292], [8.752, 2.047, 21.367], [0.92, 7.292, 22.462], [7.638, 7.299, 21.072], [6.161, 0.3, 22.455], [4.869, 9.049, 22.819], [2.516, 9.286, 17.361], [0.921, 3.791, 22.462], [2.382, 0.292, 21.061], [4.91, 3.795, 20.867], [3.132, 8.897, 13.193], [6.006, 7.644, 16.301], [4.217, 3.698, 17.135], [6.162, 3.798, 22.454], [6.648, 4.542, 15.995], [9.022, 9.056, 19.244], [7.309, 5.549, 22.884], [3.75, 2.012, 19.274], [2.384, 3.795, 21.065], [10.125, 9.048, 22.839], [4.931, 8.203, 13.846], [5.434, 1.185, 14.547], [2.071, 2.041, 22.879], [2.2, 0.435, 16.097], [6.162, 7.299, 22.452], [3.615, 5.29, 19.213], [6.609, 9.314, 13.974], [5.171, 7.639, 18.296], [7.359, 6.33, 15.7], [6.199, 9.449, 18.252], [3.501, 2.044, 21.348], [7.312, 2.051, 22.889], [7.634, 0.301, 21.073], [5.336, 4.116, 18.839], [7.309, 9.051, 22.885], [3.5, 5.547, 21.347], [5.431, 0.732, 18.939], [2.381, 7.294, 21.06], [8.752, 9.05, 21.366], [6.409, 2.407, 18.985], [4.565, 0.923, 17.136], [8.749, 6.957, 16.92], [4.909, 0.298, 20.866], [10.129, 2.041, 22.836], [10.16, 0.288, 20.88], [9.801, 7.254, 18.536], [5.468, 3.008, 15.528], [8.71, 9.91, 10.33], [0.972, 2.766, 14.51], [4.058, 9.395, 9.821], [4.185, 9.303, 15.443], [6.164, 10.101, 16.044], [6.522, 3.955, 10.008], [1.49, 8.665, 11.913], [6.988, 1.828, 16.402], [6.54, 1.283, 12.722], [8.5, 6.735, 13.951], [5.829, 2.554, 10.873], [6.015, 3.638, 13.485], [9.172, 3.431, 17.02], [3.188, 0.525, 14.117], [8.183, 8.502, 13.29], [6.117, 5.904, 18.539]]}, "structure_after_r2SCAN": {"cell_angstrom": [10.5, 10.5, 28.0], "elements": "Si O O O O O Si O O O O O Si Si O Si O O O Si O O O Si O Si Si Si O O Si Si O Si Si Si O O O Si Si O Si O O Si O O O O O Si O Si O O O O Si O Si O Si O O O O O O O O O O O O O O O Hf Hf O O O O O Hf Hf Hf Hf O O O O O O O Hf O Hf Hf O Hf O Hf Hf O O O O O Hf O O O O O O Hf O O O Hf O O Hf Hf O Hf O O Hf O Hf Hf O Hf O O O O O O Hf Hf Li O Li O Dy Li Dy O Dy O O O O Dy Li O", "tags": "1101111100111111100001001000011101100010000010000010101010100010111001111112221212212121112122112122222122211121121221121211111222122122111222111111111111111111", "positions_angstrom": [[0.32, 1.188, 11.633], [10.021, 4.962, 13.659], [5.498, 1.942, 7.68], [8.131, 8.027, 10.555], [9.976, 10.328, 11.9], [2.902, 7.887, 10.362], [2.395, 6.708, 9.386], [9.04, 2.618, 14.427], [8.62, 5.064, 6.58], [3.021, 6.167, 7.886], [4.76, 0.826, 11.995], [5.622, 6.561, 13.794], [6.759, 8.937, 10.669], [5.898, 5.434, 12.67], [2.288, 4.966, 12.869], [9.736, 6.463, 13.154], [5.787, 8.371, 11.795], [2.45, 4.68, 5.677], [6.457, 4.384, 7.909], [3.416, 8.642, 6.141], [3.221, 0.674, 7.32], [8.196, 5.76, 9.176], [1.993, 8.897, 6.937], [6.089, 3.212, 6.858], [9.586, 6.165, 11.509], [8.752, 9.887, 7.202], [2.376, 6.126, 6.371], [6.188, 8.374, 7.692], [5.011, 3.895, 5.854], [3.84, 1.359, 9.706], [3.14, 4.715, 11.537], [4.521, 2.06, 11.003], [9.232, 0.253, 5.903], [8.25, 6.407, 10.685], [10.275, 3.388, 13.726], [0.744, 7.982, 7.464], [3.233, 3.182, 7.673], [9.786, 8.64, 7.375], [0.929, 7.385, 8.961], [7.53, 5.58, 7.696], [8.826, 3.444, 6.481], [0.48, 1.343, 7.52], [0.002, 1.269, 5.96], [3.533, 9.895, 5.111], [2.364, 5.326, 10.247], [3.462, 3.5, 6.073], [7.404, 2.807, 6.01], [4.726, 8.61, 7.074], [8.807, 0.345, 8.521], [3.287, 2.171, 5.166], [2.442, 5.625, 15.347], [3.953, 1.818, 8.222], [3.352, 3.113, 11.436], [2.821, 0.724, 5.714], [4.611, 5.368, 11.647], [9.991, 2.781, 5.554], [7.027, 5.675, 11.457], [9.069, 2.975, 8.023], [2.408, 4.355, 14.381], [6.768, 6.92, 7.274], [9.789, 1.638, 8.58], [0.836, 6.633, 6.533], [8.887, 2.591, 16.095], [7.237, 9.408, 7.028], [7.252, 10.429, 10.849], [10.446, 1.605, 10.04], [10.351, 2.598, 12.306], [3.229, 7.18, 5.46], [1.272, 0.677, 5.2], [0.342, 7.626, 13.238], [3.644, 3.317, 14.644], [5.996, 8.629, 9.256], [0.976, 9.314, 17.435], [9.275, 6.14, 18.902], [1.955, 1.128, 18.183], [10.524, 6.257, 22.47], [2.467, 6.263, 22.51], [8.035, 4.515, 20.702], [3.007, 2.536, 17.168], [1.319, 1.008, 22.09], [9.689, 1.285, 16.602], [10.561, 4.507, 20.513], [2.468, 9.757, 22.51], [1.109, 6.488, 17.998], [5.268, 6.269, 22.451], [10.498, 0.834, 18.372], [3.899, 9.762, 20.975], [10.416, 4.55, 18.33], [2.853, 5.974, 17.26], [3.93, 9.796, 18.769], [5.27, 2.768, 22.453], [1.798, 0.708, 12.083], [10.561, 8.009, 20.514], [5.31, 8.014, 20.493], [1.796, 4.075, 17.644], [9.752, 2.698, 18.908], [9.152, 6.265, 20.998], [3.625, 7.92, 16.988], [9.151, 2.765, 20.997], [1.319, 8.01, 22.092], [8.037, 8.017, 20.702], [6.56, 1.017, 22.085], [5.268, 9.766, 22.449], [2.786, 9.907, 17.054], [1.32, 4.509, 22.092], [2.781, 1.009, 20.692], [5.309, 4.512, 20.497], [3.453, 9.09, 12.942], [6.233, 8.244, 15.787], [4.398, 4.344, 16.934], [6.561, 4.516, 22.084], [6.769, 4.878, 16.245], [9.356, 9.744, 18.897], [7.708, 6.267, 22.514], [4.074, 2.594, 18.909], [2.783, 4.512, 20.695], [10.524, 9.765, 22.469], [5.292, 8.558, 13.814], [5.655, 1.641, 14.258], [2.47, 2.758, 22.509], [2.465, 1.008, 15.809], [6.561, 8.017, 22.082], [4.225, 6.197, 18.828], [6.943, 9.848, 13.73], [5.307, 8.255, 18.184], [7.514, 6.764, 15.91], [6.364, 10.031, 17.943], [3.9, 2.762, 20.978], [7.711, 2.768, 22.52], [8.033, 1.018, 20.703], [5.847, 4.86, 18.306], [7.708, 9.768, 22.515], [3.899, 6.264, 20.977], [5.77, 1.458, 18.568], [2.78, 8.012, 20.69], [9.151, 9.768, 20.996], [6.756, 3.108, 18.645], [4.904, 1.688, 16.731], [9.059, 7.661, 16.628], [5.308, 1.015, 20.496], [10.528, 2.759, 22.466], [10.559, 1.005, 20.51], [10.146, 7.935, 18.24], [5.677, 3.379, 15.373], [8.994, 10.053, 10.4], [1.17, 3.276, 14.547], [4.181, 9.014, 11.256], [4.39, 9.872, 15.212], [6.428, 10.614, 15.782], [6.446, 4.292, 10.053], [1.551, 8.867, 12.024], [7.311, 2.224, 16.183], [6.884, 1.352, 12.529], [8.398, 6.991, 13.923], [5.968, 2.721, 10.809], [6.256, 4.082, 13.467], [9.451, 4.011, 16.634], [3.485, 0.914, 13.887], [8.712, 8.951, 13.507], [6.654, 6.74, 17.968]]}, "notes_on_the_results": {"known_limit": "Where our DFT code holds a lanthanide's 4f shell in the core, it uses pslibrary's PAW files with an added f projector. That projector was set by agreement with VASP, so a repeat in VASP isn't wholly independent. "}, "run_times": ["melt and quench of 2 cells with the learned potential PET-MAD, 64 runs (160 atoms): 2,082 to 7,195 s each on 4 vCPUs (AMD EPYC, Intel Xeon).", "r²SCAN relaxation in our DFT code, 128 runs (160 atoms): 103 to 866 s each on 16 vCPUs (AMD EPYC, Intel Xeon).", "HSE06 single point in our DFT code, 4 runs (160 atoms): 633 to 886 s each on 16 vCPUs (AMD EPYC, Intel Xeon)."]}